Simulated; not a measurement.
{"formula": "NaCuScCl6", "space_group": "C2", "property": "relaxed structure and formation energy", "method": {"name": "r²SCAN", "program": "dft", "known_error": "On oxides and halides in our tests, it missed measured formation enthalpies by 0.07 eV per atom and volumes by 1% on average. Its competing phases and elements may have used any of our builds. Put on one zero, their energies agreed within 0.13 meV per atom in nine of ten, but about one magnetic run in fifty ended in another state."}, "notes": ["A learned potential took the relaxation's first steps, and DFT finished it. No distortion of lower symmetry was looked for, except any that an order of spins or orbitals brings, so the crystal may be unstable against one.", "The hull is built from a list of measured and predicted phases of these elements, in the same method. Most of those were relaxed by a learned potential and then loosely by DFT, which in a few left the potential's cell as it was.", "In our tests the cohesive energies of 22 transition metals missed by 0.4 eV per atom on average, and a compound carries its elements' errors in proportion.", "A label such as Cl1 counts that element's sites, in the structure's order.", "The formation energy is relative to bcc Na, fcc Cu, hcp Sc (ferromagnetic in r²SCAN, unlike the real metal; the moments lower that metal by about 40 meV per Sc atom) and Cl₂ molecules.", "Our list of phases has no other structure of this formula, so none was compared.", "Its gap is called direct or indirect in the zone of the magnetic cell, which is twice as large as the crystal's primitive cell and folds its bands.", "r²SCAN can choose the wrong magnetic order, or give one to a crystal that really has none."], "caution": "Some of these results are doubtful; see the notes after them.", "structure": {"cell": {"a": 6.591, "b": 10.597, "c": 6.195, "beta": 93.69}, "sites": [["Na", "2a", 0, 0, 0], ["Cu", "2b", 0, 0.3272, 0.5], ["Sc", "2b", 0, 0.6706, 0.5], ["Cl", "4c", 0.1307, 0.4851, 0.7274], ["Cl", "4c", 0.1698, 0.8146, 0.7519], ["Cl", "4c", 0.1767, 0.1742, 0.7041]], "relaxed_in": "r²SCAN", "before_relaxation": {"source": "a calculated one from the Alexandria database", "space_group": "P312", "cell": {"a": 6.386, "c": 6.282}, "sites": [["Na", "1a", 0, 0, 0], ["Cu", "1d", "1/3", "2/3", 0.5], ["Sc", "1f", "2/3", "1/3", 0.5], ["Cl", "6l", 0.0049, 0.3659, 0.275]]}}, "values": {"formation_energy_eV_per_atom": -1.783, "energy_above_hull_meV_per_atom": 25, "cohesive_energy_eV_per_atom": 3.65, "band_gap_eV": 1.02, "gap_is_direct": true, "least_direct_gap_eV": 1.02, "density_g_per_cm3": 2.65, "volume_Å3_per_atom": 23.99, "magnetic_order": "antiferromagnetic", "kind_of_order_is_decided_in_this_method": false, "net_moment_μB_per_formula_unit": 0.0, "dimensions_of_bonding": 3, "is_polar": true, "nearest_neighbours_Å": {"Cu–Cl": 2.32, "Sc–Cl": 2.41, "Na–Cl": 2.77}, "neighbours": {"Na": "6 Cl (2 at 2.77, 2 at 2.88 and 2 at 2.90 Å) [NaCl₆ octahedron, angles 85 to 101°]", "Cu": "6 Cl (4 at 2.32 and 2 at 2.76 Å) [CuCl₆ octahedron, uneven bonds, angles 84 to 96°]", "Sc": "6 Cl (2 at 2.41, 2 at 2.54 and 2 at 2.55 Å) [ScCl₆ octahedron, angles 78 to 101°]", "Cl1": "1 Cu at 2.32 Å, 1 Sc at 2.54 Å (Cu–Cl–Sc 97°) and 1 Na at 2.88 Å", "Cl2": "1 Sc at 2.41 Å, 1 Cu at 2.76 Å and 1 Na at 2.77 Å", "Cl3": "1 Cu at 2.32 Å, 1 Sc at 2.55 Å (Cu–Cl–Sc 98°) and 1 Na at 2.90 Å"}, "shortest_distances_of_other_pairs_Å": {"Cu–Sc": 3.64}, "lowest_mixture_of_other_formulas": [{"formula": "NaScCl4", "space_group": "Pbcn", "share_of_atoms": 0.667, "formation_energy_eV_per_atom": -2.334, "structure_is_from": "the Materials Project"}, {"formula": "CuCl2", "space_group": "C2/m", "share_of_atoms": 0.333, "formation_energy_eV_per_atom": -0.755, "structure_is_from": "the Materials Project"}], "energy_above_that_mixture_meV_per_atom": 25}, "notes_on_the_results": {"notes": ["The crystal's relaxation began in space group P312 with 9 atoms in the primitive cell, and didn't keep that symmetry.", "Through its 6 Cl, Na shares corners with 6 Cu and 6 Sc. Through its 6 Cl, Cu shares edges with 3 Sc, and corners with 6 Na. Through its 6 Cl, Sc shares edges with 3 Cu, and corners with 6 Na.", "The magnetic order is undecided, since the lowest states are too close to rank with confidence.", "The gap depends on the order: in r²SCAN and on the same k-points, another state, with a net moment of 1.0 μB per formula unit, has a gap that is 0.07 eV narrower.", "Without a U, the gap in r²SCAN of a compound with moments on an open d shell can be several times too narrow."]}, "run_times": {"relaxation_and_ground_state": ["The learned potential PET-MAD, first guess at the structure, which DFT may not use (9 atoms): 9 s on 4 vCPUs (AMD EPYC).", "r²SCAN single point, 9 runs: from 9 s (9 atoms, 96 k-points, light settings) to 39 s (9 atoms, 192 k-points, spin-polarised, light settings) on 4 vCPUs (Intel Xeon), summing to 3.2 min.", "r²SCAN single point, 8 runs (spin-polarised): from 16 s (18 atoms, 48 k-points, light settings) to 95 s (36 atoms, 48 k-points, light settings) on 16 vCPUs (Intel Xeon), summing to 4.9 min.", "r²SCAN relaxation, 6 runs (spin-polarised): from 14 s (9 atoms, 90 k-points, 8 steps) to 4.7 min (36 atoms, 30 k-points, 8 steps) on 16 vCPUs, summing to 7.2 min.", "r²SCAN single point with band energies, 3 runs (18 atoms, 90 k-points, spin-polarised): from 37 s (bands at 10 k-points) to 51 s (bands at 82 k-points) on 16 vCPUs (Intel Xeon), summing to 2.3 min.", "Together these used 4.1 vCPU-hours."]}}